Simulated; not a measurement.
{"formula": "Tl2Sm2NpS6", "space_group": "C2/m", "property": "magnetic ground state among collinear orders", "method": {"name": "r²SCAN+rVV10", "program": "our DFT code", "known_error": "On compounds of Ce, Yb and the actinides in our tests, it told rightly whether a magnet has a net moment or is an antiferromagnet in 29 of 41, and gave moments to 30 of 43 that have no magnetic order."}, "notes": ["The moments are spins alone, and a site's is that within a sphere whose radius is about 0.4 of its atom's shortest bond.", "A label such as S1 counts that element's sites, in the structure's order.", "The values with spin–orbit coupling rest on a further run, with no atom moved and the spins started along c. All the others leave it out. That run, and the one without it on the same k-points, are VASP's in r²SCAN, since our DFT code can't add it with our PAW files that hold 4f electrons in the core. VASP's hold them there too. A small change in an actinide's spin doesn't show that the coupling matters little.", "Sm is calculated as trivalent, with its 4f electrons held in the core, so their moment and levels are left out. Its PAW file is pslibrary's, regenerated with an added f projector that was set by agreement with VASP.", "Sm's empty 4f level may really lie below the conduction band, and narrow the gap.", "A partly filled 5f shell has several states in r²SCAN, and a calculation can end in one that is up to 0.1 eV per atom above the lowest, with another gap and another ranking of the magnetic orders.", "The moments on neptunium are the spins alone, without the orbital moment, which opposes the spin and is usually as large or larger. The real moments on neptunium, and their order, may be quite different, or they may vanish.", "The fillings of the 5f orbitals in these states weren't compared, so some of the difference between them may not be a coupling of the spins.", "r²SCAN puts the filled 5f levels of neptunium too high and the empty ones too low, so the real gap may be much wider than r²SCAN's.", "With spin–orbit coupling a gap in r²SCAN+rVV10 is usually too narrow, so it needn't be nearer the real one than the gap without.", "The ground state's values with spin–orbit coupling are our DFT code's without it, plus the changes that VASP finds in r²SCAN, since our DFT code can't add it with our PAW files that hold 4f electrons in the core."], "caution": "Some of these results are doubtful; see the notes after them.", "structure": {"cell": {"a": 7.025, "b": 12.147, "c": 7.786, "beta": 107.87}, "sites": [["Tl", "4g", 0, 0.1697, 0], ["Sm", "4h", 0, 0.3337, 0.5], ["Np", "2c", 0, 0, 0.5], ["S", "4i", 0.252, 0, 0.2988], ["S", "8j", 0.2282, 0.1622, 0.6992]], "relaxed_in": "r²SCAN+rVV10", "starting_structure": "a calculated one from the Alexandria database"}, "values": {"magnetic_order_without_4f_moments": "antiferromagnetic", "kind_of_order_is_decided_in_this_method": true, "net_moment_without_4f_moments_μB_per_formula_unit": 0.0, "site_moments_without_4f_moments_μB": {"Np": [2.94, -2.94], "S1": [0.03, -0.03]}, "with_spin_orbit": {"sizes_of_spin_moments_without_4f_moments_μB": {"Np": 2.8}}, "without_it_on_the_same_k_points": {"sizes_of_spin_moments_without_4f_moments_μB": {"Np": 2.92}}, "list_of_orders": [{"order": "the ground state's order (spins opposed in half of the Np–Np pairs at 7.01 Å, all at 7.05 Å and all at 7.77 Å)", "energy_meV_per_magnetic_atom": -125}, {"order": "spins opposed in half of the Np–Np pairs at 7.01 Å, all at 7.05 Å and none at 7.77 Å", "energy_meV_per_magnetic_atom": -125}, {"order": "spins opposed in none of the Np–Np pairs at 7.01 Å, none at 7.05 Å and all at 7.77 Å", "energy_meV_per_magnetic_atom": -0.5}, {"order": "spins opposed in all of the Np–Np pairs at 7.01 Å, none at 7.05 Å and none at 7.77 Å", "energy_meV_per_magnetic_atom": -0.4}, {"order": "parallel spins", "energy_meV_per_magnetic_atom": 0}]}, "ground_state": {"method": "r²SCAN+rVV10", "program": "our DFT code", "energy_above_hull_meV_per_atom": 44}, "notes_on_the_results": {"notes": ["By their coarse meshes of k-points, the list's energies can be several meV off.", "Spins are opposed in 2/3 of the Np–Np pairs at 7.02 Å and in all at 7.79 Å. The spins form alternating (1 1 −1) layers, 5.3 Å apart. With its spins parallel, the net moment is 3.00 μB per formula unit, which counts the spin outside the spheres too.", "This is the lowest state found from seven collinear starts. The list's distances and energies, per Np, are from rougher runs with fewer k-points, on the structure relaxed from parallel spins. With the two compared states relaxed and with the full k-points, this state lies 126 meV per Np below parallel spins. The list leaves out further states, from −0.3 up.", "The ground state's band edges weren't searched for again with spin–orbit coupling, so its gap with that may be too wide."]}}